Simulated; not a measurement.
{"formula": "La4NiRh", "space_group": "P2_1/m", "property": "plasma frequency and Fermi velocity", "method": {"name": "r²SCAN", "program": "The DFT code and BoltzTraP2 26.3.1", "known_error": "In our tests on 28 metals, its plasma frequencies missed the measured ones by 13% in the median and were mostly too high, most of all in the magnets Fe and FeSn, at 1.7 and 2.6 times the measured."}, "notes": ["BoltzTraP2 interpolated the bands from 3474 irreducible k-points. The sums over the Fermi surface are at 300 K, without spin–orbit coupling. The plasma frequency is Drude's, unscreened. All electrons are taken to have one mean free path λ, which isn't calculated. Correlations that make electrons heavier are left out."], "values": {"plasma_frequency_eV": 3.09, "rms_fermi_velocity_1e5_m_per_s": 3.11, "resistivity_times_mean_free_path_1e-16_ohm_m2": 17.3, "lowest_plasma_frequency_eV": 2.66, "highest_plasma_frequency_eV": 3.51, "resistivity_times_mean_free_path_along_best_axis_1e-16_ohm_m2": 13.8, "resistivity_times_mean_free_path_along_worst_axis_1e-16_ohm_m2": 21.3}, "structure": {"cell": {"a": 6.559, "b": 7.082, "c": 7.783, "beta": 107.36}, "sites": [["La", "2e", 0.049, 0.25, 0.3899], ["La", "2e", 0.0498, 0.25, 0.8853], ["La", "4f", 0.4992, 0.0002, 0.2549], ["Ni", "2e", 0.7251, 0.25, 0.5564], ["Rh", "2e", 0.7444, 0.25, 0.0598]], "relaxed_in": "r²SCAN", "starting_structure": "a calculated one from the Alexandria database"}, "ground_state": {"method": "r²SCAN", "program": "dft", "energy_above_hull_meV_per_atom": 38, "magnetic_order": "none"}, "notes_on_the_results": {"notes": ["The plasma frequency is 3.51 eV at 6° from c, 3.05 at 6° from the normal to the bc plane and 2.66 along b, with a root mean square of 3.09. On their own k-mesh, these sums have 1.09 states per eV and atom at the Fermi level.", "The resistivity times λ is 13.8 × 10⁻¹⁶ Ω m² at 4° from c, 18.3 at 4° from the normal to the bc plane and 21.3 along b, with a harmonic mean of 17.3."]}, "run_times": {"this_property": ["r²SCAN single point with band energies, 13 runs (12 atoms, 150 k-points): from 21 s (bands at 66 k-points) to 76 s (bands at 869 k-points) on 16 vCPUs (AMD EPYC), summing to 9.7 min.", "BoltzTraP2, band interpolation and Boltzmann transport, 4 runs (12 atoms, 10 bands): from 2 s (66 irreducible k-points) to 7 s (1,267 irreducible k-points) on 4 vCPUs (Intel Xeon), summing to 15 s.", "BoltzTraP2, band interpolation and Boltzmann transport (12 atoms, 10 bands, 3,474 irreducible k-points): 38 s on 32 vCPUs (AMD EPYC).", "Together these used 2.9 vCPU-hours."]}}